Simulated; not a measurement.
{"formula": "CrTiVO6", "space_group": "P4_2nm", "property": "orbital make-up of the electronic states", "method": {"name": "r²SCAN+U (U = 1 eV on Cr, 1.4 eV on Ti and 1 eV on V), with Löwdin's projections of the states", "program": "our DFT code", "known_error": "In our tests on eleven compounds of Cr to Ni, VASP's U, which acts on other orbitals than our DFT code's, gave the d states 1 to 9 points more of the valence edge, in one made the lowest empty state another band's, and moved the d states' centre up by up to 0.4 eV and the anion's p down by up to 0.6 in the five where those were compared, while another choice of orbitals often changes a share by 10 to 60% of itself."}, "notes": ["Our DFT code projects the states on free atoms' orbitals, made orthogonal by Löwdin's method, and our own script averages over energy, so counts and shares are approximate.", "A shell's centre is the mean energy of the middle 80% of its filled states, over all its element's atoms, and its marks are the means around their 10% and 90% points. Its count includes its share of the bonds, so a formally empty shell has one too.", "What a shell has below the lowest energy that is counted, as in the 2s bands of N, O and F, is left out, so its count can be short.", "Energies are from the valence-band top, and states are counted down to −12 eV. A shell may have gaps between its marks, so its centre is a mean and needn't be a level. Weight in a distant band can pull a mark far out, and the centre too.", "The U lowers the filled states of the shell that it acts on and raises the empty ones, so these figures depend on its size.", "The shares of the highest filled and the lowest empty state are means over any states that are degenerate with them. Those within 0.3 eV can differ, since a flatter band nearby can outweigh that state.", "The rest of the states lies in shells that aren't named, such as most elements' outer s, or in no orbital, as between the atoms. Most metals' empty p shells aren't projected on, so their neighbours' counts and shares take in part of that weight.", "The remaining notes are on the crystal's structure and ground state.", "In our tests on oxides, the gap in r²SCAN with a U missed measured ones by 0.5 eV on average, and was about as often too wide as too narrow.", "r²SCAN+U can choose the wrong magnetic order, or give one to a crystal that really has none."], "structure": {"cell": {"a": 4.545, "c": 8.716}, "sites": [["Cr", "2a", 0, 0, 0], ["Ti", "2a", 0, 0, 0.3275], ["V", "2a", 0, 0, 0.6636], ["O", "4c", 0.1932, 0.1932, 0.511], ["O", "4c", 0.1927, 0.1927, 0.8279], ["O", "4c", 0.2019, 0.2019, 0.1706]], "relaxed_in": "r²SCAN+U (U = 1 eV on Cr, 1.4 eV on Ti and 1 eV on V)", "starting_structure": "a calculated one from the Alexandria database"}, "values": {"filled_shells": {"Cr 3d": {"electrons_per_atom": 4.0, "centre_eV": -2.53, "lower_mark_eV": -5.6, "upper_mark_eV": -0.4}, "Ti 3d": {"electrons_per_atom": 1.9, "centre_eV": -4.25, "lower_mark_eV": -6.0, "upper_mark_eV": -1.9}, "V 3d": {"electrons_per_atom": 2.8, "centre_eV": -4.65, "lower_mark_eV": -6.1, "upper_mark_eV": -1.8}, "O 2p": {"electrons_per_atom": 4.9, "centre_eV": -3.65, "lower_mark_eV": -5.8, "upper_mark_eV": -1.5}}, "shares_within_0.3_eV_of_the_valence_band_top_percent": {"O 2p": 46, "Cr 3d": 45, "V 3d": 5, "Ti 3d": 2, "the rest": 2}, "shares_within_0.3_eV_of_the_conduction_band_bottom_percent": {"V 3d": 66, "O 2p": 17, "Ti 3d": 9, "Cr 3d": 6, "the rest": 2}, "shares_of_the_highest_filled_state_percent": {"O 2p": 50, "Cr 3d": 46, "V 3d": 2, "Ti 3d": 1, "the rest": 1}, "shares_of_the_lowest_empty_state_percent": {"V 3d": 72, "Cr 3d": 13, "O 2p": 7, "Ti 3d": 5, "the rest": 3}, "other_spins_edge_below_the_valence_band_top_eV": 0.63, "other_spins_edge_above_the_conduction_band_bottom_eV": 0.36, "top_and_bottom_have_opposite_spins": false}, "ground_state": {"method": "r²SCAN+U", "program": "our DFT code", "energy_above_hull_meV_per_atom": 52, "magnetic_order": "ferromagnetic"}, "run_times": {"this_property": ["Our DFT code, r²SCAN+U single point with density of states (18 atoms, 196 k-points, 1,008-point k-mesh for the density of states, spin-polarised): 64 s on 16 vCPUs (AMD EPYC)."]}}